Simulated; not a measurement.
{"formula": "Mg2Ni3In3", "space_group": "P6_3/mcm", "property": "orbital make-up of the electronic states", "method": {"name": "r²SCAN, with Löwdin's projections of the states", "program": "our DFT code", "known_error": "In our tests on 61 crystals, our DFT code and VASP agreed within 0.05 eV on a centre and 1 point on a share nine times in ten, but another choice of orbitals often changes a share by 10 to 60% of itself, and typically moves a centre by 0.1 eV, or by 0.3 for an early metal's d and 0.7 for a metal's p."}, "notes": ["Our DFT code projects the states on free atoms' orbitals, made orthogonal by Löwdin's method, and our own script averages over energy, so counts and shares are approximate.", "A shell's centre is the mean energy of the middle 80% of its filled states, over all its element's atoms, and its marks are the means around their 10% and 90% points. Its count includes its share of the bonds, so a formally empty shell has one too.", "Energies are from the Fermi level, and states are counted down to −12 eV, or −17 for In 5s and In 5p. A shell may have gaps between its marks, so its centre is a mean and needn't be a level. Weight in a distant band can pull a mark far out, and the centre too.", "Densities of states are of both spins, and are converged to about 5%, except beside narrow peaks and in dips. Those at the Fermi level are averaged over about 0.1 eV, so beside a steep edge they take in its tail.", "The rest of the states lies in shells that aren't named, such as most elements' outer s, or in no orbital, as between the atoms. Most metals' empty p shells aren't projected on, so their neighbours' counts and shares take in part of that weight.", "These states are calculated without spin–orbit coupling, which would split In 5p."], "values": {"filled_shells": {"Ni 3d": {"electrons_per_atom": 9.1, "centre_eV": -1.6, "lower_mark_eV": -2.6, "upper_mark_eV": -0.8}, "In 5s": {"electrons_per_atom": 1.3, "centre_eV": -5.77, "lower_mark_eV": -8.6, "upper_mark_eV": -2.1}, "In 5p": {"electrons_per_atom": 2.5, "centre_eV": -3.28, "lower_mark_eV": -7.1, "upper_mark_eV": -0.6}}, "states_at_the_fermi_level_per_eV_per_atom": 0.32, "mean_states_per_eV_per_atom_in_ranges_from_the_fermi_level": {"−1.5 to 0 eV": 1.21, "−0.3 to 0 eV": 0.39, "0 to 0.3 eV": 0.28, "0 to 1.5 eV": 0.29}, "shares_at_the_fermi_level_percent": {"Ni 3d": 45, "In 5p": 30, "In 5s": 6, "the rest": 19}, "states_at_the_fermi_level_per_eV_per_atom_of_its_element": {"Ni 3d": 0.39, "In 5s": 0.051, "In 5p": 0.26}}, "structure": {"cell": {"a": 7.495, "c": 5.468}, "sites": [["Mg", "4d", "1/3", "2/3", 0], ["Ni", "6g", 0.3937, 0, 0.25], ["In", "6g", 0.7426, 0, 0.25]], "relaxed_in": "r²SCAN", "starting_structure": "a calculated one from the Alexandria database"}, "ground_state": {"method": "r²SCAN", "program": "our DFT code", "energy_above_hull_meV_per_atom": 79, "magnetic_order": "none"}, "notes_on_the_results": {"notes": ["Within 1.5 eV of the Fermi level the density of states, per eV and atom and averaged over about 0.1 eV, is highest (3.03) at the lower end of that range. Within 1.5 eV of the Fermi level it is lowest (0.23) at +0.70 eV."]}, "run_times": {"this_property": ["Our DFT code, r²SCAN single point with density of states (16 atoms, 252 k-points, 1,200-point k-mesh for the density of states): 64 s on 16 vCPUs (Intel Xeon)."]}}